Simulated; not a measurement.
{"formula": "Y6SiS5", "space_group": "C2/m", "property": "plasma frequency and Fermi velocity", "method": {"name": "r²SCAN", "program": "The DFT code and BoltzTraP2 26.3.1", "known_error": "In our tests on 28 metals, its plasma frequencies missed the measured ones by 13% in the median and were mostly too high, most of all in the magnets Fe and FeSn, at 1.7 and 2.6 times the measured."}, "notes": ["BoltzTraP2 interpolated the bands from 4906 irreducible k-points. The sums over the Fermi surface are at 300 K, without spin–orbit coupling. The plasma frequency is Drude's, unscreened. All electrons are taken to have one mean free path λ, which isn't calculated. Correlations that make electrons heavier are left out."], "values": {"plasma_frequency_eV": 4.76, "rms_fermi_velocity_1e5_m_per_s": 7.24, "resistivity_times_mean_free_path_1e-16_ohm_m2": 16.5, "lowest_plasma_frequency_eV": 4.57, "highest_plasma_frequency_eV": 4.95, "resistivity_times_mean_free_path_along_best_axis_1e-16_ohm_m2": 15.6, "resistivity_times_mean_free_path_along_worst_axis_1e-16_ohm_m2": 17.6}, "structure": {"cell": {"a": 6.848, "b": 11.868, "c": 6.848, "beta": 109.44}, "sites": [["Y", "4i", 0.2467, 0, 0.7535], ["Y", "8j", 0.2466, 0.1644, 0.2472], ["Si", "2a", 0, 0, 0], ["S", "2d", 0, 0.5, 0.5], ["S", "4g", 0, 0.3333, 0], ["S", "4h", 0, 0.1679, 0.5]], "relaxed_in": "r²SCAN", "starting_structure": "a calculated one from the Alexandria database"}, "ground_state": {"method": "r²SCAN", "program": "dft", "energy_above_hull_meV_per_atom": 0, "magnetic_order": "none"}, "notes_on_the_results": {"notes": ["The plasma frequency is 4.95 eV at 7° from [101], 4.74 along b and 4.57 at 7° from [10−1], with a root mean square of 4.76. On their own k-mesh, these sums have 0.36 states per eV and atom at the Fermi level.", "The resistivity times λ is 15.6 × 10⁻¹⁶ Ω m² at 8° from [101], 16.3 along b and 17.6 at 8° from [10−1], with a harmonic mean of 16.5."]}, "run_times": {"this_property": ["r²SCAN single point with band energies, 11 runs (12 atoms, 192 k-points): from 10 s (bands at 94 k-points) to 50 s (bands at 1,810 k-points) on 16 vCPUs, summing to 4.9 min.", "BoltzTraP2, band interpolation and Boltzmann transport, 4 runs (12 atoms, 6 bands): from 7 s (94 irreducible k-points) to 27 s (1,810 irreducible k-points) on 4 vCPUs, summing to 49 s.", "BoltzTraP2, band interpolation and Boltzmann transport (12 atoms, 6 bands, 4,906 irreducible k-points): 69 s on 32 vCPUs (AMD EPYC).", "Together these used 2.0 vCPU-hours."]}}